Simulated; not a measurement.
{"formula": "KSr4(BO3)3", "space_group": "Ama2", "property": "orbital make-up of the electronic states", "method": {"name": "r²SCAN, with Löwdin's projections of the states", "program": "our DFT code", "known_error": "In our tests on 61 crystals, our DFT code and VASP agreed within 0.05 eV on a centre and 1 point on a share nine times in ten, but another choice of orbitals often changes a share by 10 to 60% of itself, and typically moves a centre by 0.1 eV, or by 0.3 for an early metal's d and 0.7 for a metal's p."}, "notes": ["Our DFT code projects the states on free atoms' orbitals, made orthogonal by Löwdin's method, and our own script averages over energy, so counts and shares are approximate.", "A shell's centre is the mean energy of the middle 80% of its filled states, over all its element's atoms, and its marks are the means around their 10% and 90% points. Its count includes its share of the bonds, so a formally empty shell has one too.", "What a shell has below the lowest energy that is counted, as in the 2s bands of N, O and F, is left out, so its count can be short.", "Energies are from the valence-band top, and states are counted down to −12 eV, or −17 for K 3p. A shell may have gaps between its marks, so its centre is a mean and needn't be a level. Weight in a distant band can pull a mark far out, and the centre too.", "The shares of the highest filled and the lowest empty state are means over any states that are degenerate with them. Those within 0.3 eV can differ, since a flatter band nearby can outweigh that state.", "The empty d shell of Sr is projected on for the shares, and not for the counts.", "The d shell of Sr is wide enough to take in part of the neighbours' states, so its weight in the filled states can be too high.", "The remaining notes are on the crystal's structure and ground state.", "The gap in r²SCAN is typically 20 to 30% too narrow, by our tests."], "caution": "Some of these results are doubtful; see the notes after them.", "structure": {"cell": {"a": 11.033, "b": 11.971, "c": 6.89}, "sites": [["K", "4b", 0.25, 0.0832, 0.0024], ["Sr", "4a", 0, 0, 0.4566], ["Sr", "4b", 0.25, 0.3544, 0.2362], ["Sr", "8c", 0.0298, 0.2851, 0.6031], ["B", "4a", 0, 0, 0.8867], ["B", "4b", 0.25, 0.1246, 0.43], ["B", "4b", 0.25, 0.3296, 0.8153], ["O", "4a", 0, 0, 0.0858], ["O", "4b", 0.25, 0.0454, 0.5723], ["O", "4b", 0.25, 0.3541, 0.6206], ["O", "8c", 0.0257, 0.4022, 0.2865], ["O", "8c", 0.1419, 0.1659, 0.3501], ["O", "8c", 0.1419, 0.3132, 0.916]], "relaxed_in": "r²SCAN", "starting_structure": "a measured one from the Crystallography Open Database"}, "values": {"filled_shells": {"K 3p": {"electrons_per_atom": 6.0, "centre_eV": -12.66, "lower_mark_eV": -12.7, "upper_mark_eV": -12.6}, "B 2p": {"electrons_per_atom": 1.1, "centre_eV": -3.91, "lower_mark_eV": -4.4, "upper_mark_eV": -3.1}, "O 2p": {"electrons_per_atom": 5.1, "centre_eV": -2.26, "lower_mark_eV": -4.9, "upper_mark_eV": -0.6}}, "shares_within_0.3_eV_of_the_valence_band_top_percent": {"O 2p": 94, "Sr 4d": 4, "the rest": 1}, "shares_within_0.3_eV_of_the_conduction_band_bottom_percent": {"Sr 4d": 19, "O 2p": 3, "B 2p": 1, "the rest": 77}, "shares_of_the_highest_filled_state_percent": {"O 2p": 96, "Sr 4d": 3, "the rest": 1}, "shares_of_the_lowest_empty_state_percent": {"Sr 4d": 17, "O 2p": 2, "B 2p": 1, "the rest": 80}}, "ground_state": {"method": "r²SCAN", "program": "our DFT code", "energy_above_hull_meV_per_atom": 0, "magnetic_order": "none"}, "notes_on_the_results": {"notes": ["The highest energy at which K 3p holds most of the states is −12.54 eV, and the next band begins 6.65 eV above that.", "The rest of the states lies in shells that aren't named, such as most elements' outer s, or in no orbital, as between the atoms. At the conduction-band bottom it is so large that the named shells are a poor description. Most metals' empty p shells aren't projected on, so their neighbours' counts and shares take in part of that weight."]}, "run_times": {"this_property": ["Our DFT code, r²SCAN single point with density of states, 2 runs (34 atoms, 75 k-points, 500-point k-mesh for the density of states): 2.3 to 2.4 min each on 16 vCPUs (AMD EPYC).", "Of these, the runs added for the analysis of the shells (methods run: r²SCAN) used 37 vCPU-minutes.", "Of these, the runs added for the analysis of the band edges (methods run: r²SCAN) used 38 vCPU-minutes.", "A calculation may also rest on runs that weren't added for it."]}}